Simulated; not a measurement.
{"formula": "Hf2FePt9", "space_group": "P4/mmm", "property": "relaxed structure and formation energy", "method": {"name": "r²SCAN", "program": "our DFT code", "known_error": "On magnetic metals in our tests, it missed measured formation enthalpies by 0.08 eV per atom and volumes by 2% on average. Its competing phases and elements may have used any of our builds. Put on one zero, their energies agreed within 0.13 meV per atom in nine of ten, but about one magnetic run in fifty ended in another state."}, "notes": ["A learned potential took the relaxation's first steps, and DFT finished it. No distortion of lower symmetry was looked for, except any that an order of spins or orbitals brings, so the crystal may be unstable against one.", "The values with spin–orbit coupling rest on a further run, with no atom moved and the spins started along c. All the others leave it out. In our tests on six compounds, our DFT code and VASP differed by 0.01 eV per atom on average in the coupling's effect on the formation energy.", "The hull is built from a list of measured and predicted phases of these elements, in the same method. Most of those were relaxed by a learned potential and then loosely by DFT, which in a few left the potential's cell as it was.", "In our tests the cohesive energies of 22 transition metals missed by 0.4 eV per atom on average, and a compound carries its elements' errors in proportion.", "The states at the Fermi level are averaged over about 0.1 eV.", "A label such as Pt1 counts that element's sites, in the structure's order.", "The formation energy is relative to hcp Hf, ferromagnetic bcc Fe and fcc Pt.", "Our list of phases has no other structure of this formula, so none was compared.", "r²SCAN puts the magnetic metals Cr, Fe and Co too low in energy beside many of their compounds, so one that has been made can seem unstable, most of all where that element is among its competing phases. In our tests, the formation energies of CoSb, Co₂P, Zr₂Co, HfCo₂, FeGe, FeSi and Cr₃Si lay about 0.1 to 0.2 eV per atom above measured ones, but those of Pt's alloys with Cr or Fe (CrPt₃, FePt, FePt₃ and Fe₃Pt) lay about as far below.", "r²SCAN can give a metal moments that are too large, or that the real one lacks, and can choose the wrong order."], "values": {"formation_energy_eV_per_atom": -0.868, "energy_above_hull_meV_per_atom": 0, "cohesive_energy_eV_per_atom": 6.58, "band_gap_eV": 0.0, "states_at_fermi_level_per_eV_per_atom": 0.34, "unenhanced_sommerfeld_coefficient_mJ_per_K2_per_mol_of_atoms": 0.8, "density_g_per_cm3": 19.21, "volume_Å3_per_atom": 15.62, "magnetic_order": "antiferromagnetic", "kind_of_order_is_decided_in_this_method": true, "net_moment_μB_per_formula_unit": 0.0, "formation_energy_with_spin_orbit_eV_per_atom": -0.843, "band_gap_with_spin_orbit_eV": 0.0, "states_at_fermi_level_with_spin_orbit_per_eV_per_atom": 0.36, "dimensions_of_bonding": 3, "is_polar": false, "nearest_neighbours_Å": {"Fe–Pt": 2.76, "Pt–Pt": 2.76, "Hf–Pt": 2.8}, "neighbours": {"Hf": "12 Pt (4 at 2.80, 4 at 2.81 and 4 at 2.85 Å) [cuboctahedron]", "Fe": "12 Pt (8 at 2.76 and 4 at 2.81 Å) [cuboctahedron]", "Pt1": "8 Pt at 2.76 Å and 4 Fe at 2.81 Å [cuboctahedron]", "Pt2": "8 Pt (4 at 2.81 and 4 at 2.82 Å) and 4 Hf at 2.85 Å [cuboctahedron]", "Pt3": "4 Hf at 2.81 Å and 8 Pt (4 at 2.82 and 4 at 2.83 Å) [cuboctahedron]", "Pt4": "2 Fe at 2.76 Å, 8 Pt (2 at 2.76, 4 at 2.81 and 2 at 2.83 Å) and 2 Hf at 2.80 Å [cuboctahedron]"}, "shortest_distances_of_other_pairs_Å": {"Hf–Fe": 3.89, "Hf–Hf": 3.97, "Fe–Fe": 3.97}, "lowest_mixture_of_other_formulas": [{"formula": "Hf3FePt12", "space_group": "P4/mmm", "share_of_atoms": 0.889, "formation_energy_eV_per_atom": -0.939, "structure_is_from": "Alexandria"}, {"formula": "FePt3", "space_group": "Pm-3m", "share_of_atoms": 0.111, "formation_energy_eV_per_atom": -0.297, "structure_is_from": "the Materials Project"}], "energy_above_that_mixture_meV_per_atom": -1}, "structure": {"cell": {"a": 3.972, "c": 11.88}, "sites": [["Hf", "2g", 0, 0, 0.3279], ["Fe", "1a", 0, 0, 0], ["Pt", "1c", 0.5, 0.5, 0], ["Pt", "2e", 0, 0.5, 0.5], ["Pt", "2h", 0.5, 0.5, 0.3313], ["Pt", "4i", 0, 0.5, 0.1618]], "relaxed_in": "r²SCAN", "before_relaxation": {"source": "a calculated one from the Alexandria database", "space_group": "P4/mmm", "cell": {"a": 4, "c": 11.964}, "sites": [["Hf", "2g", 0, 0, 0.3277], ["Fe", "1a", 0, 0, 0], ["Pt", "1c", 0.5, 0.5, 0], ["Pt", "2e", 0, 0.5, 0.5], ["Pt", "2h", 0.5, 0.5, 0.3312], ["Pt", "4i", 0, 0.5, 0.1616]]}}, "notes_on_the_results": {"notes": ["The relaxed crystal is itself among the listed phases, one from Alexandria."]}, "run_times": {"relaxation_and_ground_state": ["The learned potential PET-OMat, first guess at the structure, which DFT may not use (12 atoms): 9 s on 4 vCPUs (Intel Xeon).", "Our DFT code, r²SCAN single point, 4 runs (12 atoms): from 14 s (256 k-points, light settings) to 28 s (256 k-points, spin-polarised, light settings) on 4 vCPUs (AMD EPYC), summing to 83 s.", "Our DFT code, r²SCAN single point, 7 runs (spin-polarised): from 13 s (24 atoms, 128 k-points, light settings) to 64 s (24 atoms, 280 k-points) on 16 vCPUs (AMD EPYC), summing to 3.1 min.", "Our DFT code, r²SCAN relaxation, 3 runs (spin-polarised, 4 steps): from 17 s (12 atoms, 196 k-points) to 90 s (24 atoms, 280 k-points) on 16 vCPUs (AMD EPYC), summing to 2.5 min.", "Our DFT code, r²SCAN single point with band energies (24 atoms, 280 k-points, bands at 117 k-points, spin-polarised): 2.7 min on 16 vCPUs (AMD EPYC).", "Our DFT code, r²SCAN single point with density of states (24 atoms, 60 k-points, 480-point k-mesh for the density of states, spin-polarised): 50 s on 16 vCPUs (AMD EPYC).", "Our DFT code, r²SCAN+SOC single point with density of states (24 atoms, 60 k-points, 480-point k-mesh for the density of states): 3.4 min on 16 vCPUs (AMD EPYC).", "Together these used 3.5 vCPU-hours."]}}